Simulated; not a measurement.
{"formula": "C16H13N3O6S", "space_group": "P-1", "property": "Bader charges", "method": {"name": "r²SCAN+rVV10, with Bader's analysis of the density", "program": "our DFT code", "known_error": "In our tests on over 100 crystals, our DFT code's and VASP's mean charges of an element differed by 0.01 e in the median, and by about 0.3 e at most, in perchlorates, where our DFT code's match a calculation with all the electrons."}, "notes": ["Sites are numbered by element in the order of the structure's list, and are given only where an element's atoms differ by 0.05 e or more.", "A Bader charge is not an oxidation state: in a salt it's usually smaller, and in an alloy it also counts how the atoms share the space.", "Our own script averages the atoms' charges, and gives any maximum of the density on a bond between two like atoms of a non-metal or metalloid to those atoms.", "The remaining notes are on the crystal's structure and ground state.", "In a crystal of molecules, the gap in r²SCAN+rVV10 was typically 35 to 45% narrower than by G₀W₀ in our tests."], "structure": {"cell": {"a": 6.993, "b": 10.2, "c": 11.663, "alpha": 102.33, "beta": 103.31, "gamma": 100.63}, "sites": [["C", "2i", 0.0112, 0.104, 0.2291], ["C", "2i", 0.0503, 0.231, 0.2042], ["C", "2i", 0.0903, 0.7849, 0.1513], ["C", "2i", 0.1098, 0.0889, 0.3428], ["C", "2i", 0.1845, 0.3438, 0.2937], ["C", "2i", 0.2373, 0.2051, 0.4343], ["C", "2i", 0.2402, 0.5802, 0.6652], ["C", "2i", 0.2626, 0.6961, 0.6196], ["C", "2i", 0.2742, 0.3322, 0.4094], ["C", "2i", 0.321, 0.8142, 0.1903], ["C", "2i", 0.3392, 0.5874, 0.7858], ["C", "2i", 0.3859, 0.8186, 0.6996], ["C", "2i", 0.3904, 0.0311, 0.1222], ["C", "2i", 0.4431, 0.9573, 0.6797], ["C", "2i", 0.4651, 0.7114, 0.8653], ["C", "2i", 0.4856, 0.8259, 0.8195], ["H", "2i", 0.0241, 0.7576, 0.8838], ["H", "2i", 0.0256, 0.6752, 0.104], ["H", "2i", 0.0358, 0.846, 0.0906], ["H", "2i", 0.0964, 0.9821, 0.8404], ["H", "2i", 0.1444, 0.4815, 0.607], ["H", "2i", 0.1871, 0.9553, 0.447], ["H", "2i", 0.1881, 0.691, 0.5258], ["H", "2i", 0.3109, 0.1941, 0.523], ["H", "2i", 0.3189, 0.4941, 0.8166], ["H", "2i", 0.3757, 0.4207, 0.479], ["H", "2i", 0.3678, 0.7531, 0.1177], ["H", "2i", 0.3773, 0.7827, 0.2728], ["H", "2i", 0.454, 0.2818, 0.0414], ["O", "2i", 0.0124, 0.7126, 0.3425], ["O", "2i", 0.1583, 0.4815, 0.1608], ["O", "2i", 0.2343, 0.1916, 0.7844], ["O", "2i", 0.282, 0.9798, 0.0185], ["O", "2i", 0.3578, 0.5722, 0.3447], ["O", "2i", 0.3867, 0.9966, 0.5892], ["N", "2i", 0.0899, 0.961, 0.3684], ["N", "2i", 0.2357, 0.4744, 0.2649], ["N", "2i", 0.4177, 0.9593, 0.2119], ["S", "2i", 0.0282, 0.1912, 0.7283]], "relaxed_in": "r²SCAN+rVV10", "starting_structure": "a measured one from the Crystallography Open Database"}, "values": {"mean_charges_e": {"C": 0.23, "H": 0.14, "O": -1.04, "N": -0.81, "S": 3.15}, "charges_of_unlike_sites_e": {"C1": -0.01, "C2": 0.02, "C3": -0.16, "C4": 0.39, "C5": 0.25, "C6": 0.01, "C7": -0.03, "C8": 0.0, "C9": 0.01, "C10": 0.38, "C11": -0.02, "C12": -0.04, "C13": 1.47, "C14": 1.48, "C15": -0.01, "C16": -0.03, "H1": 0.11, "H2": 0.12, "H3": 0.1, "H4": 0.12, "H5": 0.09, "H6": 0.53, "H7": 0.12, "H8": 0.11, "H9": 0.08, "H10": 0.12, "H11": 0.08, "H12": 0.13, "H13": 0.08, "O1": -1.38, "O2": -0.51, "O3": -1.38, "O4": -1.21, "O5": -0.5, "O6": -1.21, "N1": -1.48, "N2": 0.33, "N3": -1.28}, "mean_basin_volumes_Å3": {"C": 9.4, "H": 5.8, "O": 17.7, "N": 10.5, "S": 5.6}}, "ground_state": {"method": "r²SCAN+rVV10", "program": "our DFT code", "energy_above_hull_meV_per_atom": 308, "magnetic_order": "none"}, "notes_on_the_results": {"notes": ["The basins leave out 4% of the cell, where the density is under 0.001 electrons per bohr³.", "The remaining notes are on the crystal's structure and ground state.", "Its volume ends 6% smaller than in the measured structure from which it began. The calculation leaves out thermal and zero-point expansion."]}, "run_times": {"this_property": ["Our DFT code, r²SCAN+rVV10 single point with Bader charges (78 atoms, 60 k-points): 68 s on 16 vCPUs (Intel Xeon)."]}}